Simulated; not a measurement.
{"formula": "Mn2CoAu", "space_group": "P4/mmm", "property": "plasma frequency and Fermi velocity", "method": {"name": "r²SCAN", "program": "The DFT code and BoltzTraP2 26.3.1", "known_error": "In our tests on 28 metals, its plasma frequencies missed the measured ones by 13% in the median and were mostly too high, most of all in the magnets Fe and FeSn, at 1.7 and 2.6 times the measured."}, "notes": ["BoltzTraP2 interpolated the bands from 432 irreducible k-points. The sums over the Fermi surface are at 300 K, without spin–orbit coupling. The plasma frequency is Drude's, unscreened. All electrons are taken to have one mean free path λ, which isn't calculated. Correlations that make electrons heavier are left out.", "These are the figures of the magnetic order that is given, and can change much with that order.", "The remaining notes are on the crystal's structure and ground state.", "r²SCAN puts the magnetic metals Cr, Fe and Co too low in energy beside many of their compounds, so one that has been made can seem unstable, most of all where that element is among its competing phases.", "r²SCAN can give a metal moments that are too large, or that the real one lacks, and can choose the wrong order.", "r²SCAN's large moments on Mn made several metals' volumes over 5% too large in our tests."], "structure": {"cell": {"a": 3.096, "c": 5.945}, "sites": [["Mn", "2g", 0, 0, 0.2254], ["Co", "1c", 0.5, 0.5, 0], ["Au", "1d", 0.5, 0.5, 0.5]], "relaxed_in": "r²SCAN", "starting_structure": "a calculated one from the Alexandria database"}, "values": {"plasma_frequency_eV": 3.99, "rms_fermi_velocity_1e5_m_per_s": 5.23, "resistivity_times_mean_free_path_1e-16_ohm_m2": 18.4, "lowest_plasma_frequency_eV": 1.9, "highest_plasma_frequency_eV": 4.7, "resistivity_times_mean_free_path_along_best_axis_1e-16_ohm_m2": 13.8, "resistivity_times_mean_free_path_along_worst_axis_1e-16_ohm_m2": 56.0}, "ground_state": {"method": "r²SCAN", "program": "dft", "energy_above_hull_meV_per_atom": 14, "magnetic_order": "antiferromagnetic"}, "notes_on_the_results": {"notes": ["The plasma frequency is 4.70 eV in the ab plane and 1.90 along c, with a root mean square of 3.99. On their own k-mesh, these sums have 0.32 states per eV and atom at the Fermi level.", "The resistivity times λ is 13.8 × 10⁻¹⁶ Ω m² in the ab plane and 56.0 along c, with a harmonic mean of 18.4."]}, "run_times": {"this_property": ["r²SCAN single point with band energies, 5 runs (8 atoms, 1,936 k-points, spin-polarised): from 19 s (bands at 84 k-points) to 34 s (bands at 432 k-points) on 16 vCPUs, summing to 2.3 min.", "BoltzTraP2, band interpolation and Boltzmann transport, 3 runs (8 atoms, 10 bands): from 8 s (84 irreducible k-points) to 12 s (432 irreducible k-points) on 4 vCPUs (AMD EPYC), summing to 31 s.", "Together these used 39 vCPU-minutes."]}}